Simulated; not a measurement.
{"formula": "Rb2Li14Pb3O14", "space_group": "Immm", "property": "point defect", "of": {"defect": "interstitial H"}, "method": {"name": "r²SCAN supercell at one k-point, searched from several starting structures in PBEsol, corrected for its size, and set against HSE06's band edges", "program": "VASP 6.6.1, with our DFT code for the band edges and the permittivity, and pydefect 0.10.1 for the correction"}, "notes": ["Charges from +1 to −1 were calculated, in a supercell of 132 atoms whose images lie 10.8 Å apart. There, at one mean-value k-point, away from Γ, VASP relaxed eleven defect structures with PBEsol, and then, with r²SCAN, the best at each charge that the defect held. A relaxation stops, often at its first step in the second functional, once it is predicted to gain under 4 meV more in the first or 8 meV in the second, and that gain is counted. One that runs out of steps may have up to 50 meV left. The size correction (after Kumagai and Oba) uses a static permittivity of 8.5 to 14.4 by axis.", "Only its likeliest places were calculated, so a lower one may have been missed. Only the nearest neighbours are listed, so longer bonds may be left out. In such a compound of Pb, HSE06's gap may be too wide as well as too narrow, and the levels' depths err with it. The edges' error also passes into the formation energies of charged states, and of those with a shallow or localised carrier.", "The remaining notes are on the crystal's structure and ground state.", "The gap in r²SCAN is typically 20 to 30% too narrow, by our tests."], "caution": "Some of these results are doubtful; see the notes after them.", "values": {"host_band_gap_eV": 3.42, "stable_charges": [1, 0], "further_charges_may_be_stable": true, "transition_levels": [{"charges": "+1/0", "above_valence_band_eV": null, "below_conduction_band_eV": null}], "formation_energy_with_fermi_level_at_valence_band_top_eV": {"+1": -1.28, "0": null, "-1": 4.59}, "formation_energy_with_fermi_level_in_mid_gap_eV": 0.43, "growth_for_these_energies": {"favours_the_defect": "most", "chemical_potentials_from_elements_at_0_K_eV": {"H": -1.28}, "in_equilibrium_with": ["solid Li₂O from the Materials Project", "solid PbO from the Materials Project", "solid RbLi₂(OH)₃ (structure by analogy)"]}, "unpaired_electrons": {"+1": 0, "0": 1}}, "structure": {"cell": {"a": 7.27, "b": 7.958, "c": 12.837}, "sites": [["Rb", "4e", 0.2671, 0, 0], ["Li", "4g", 0, 0.3421, 0], ["Li", "8l", 0, 0.3547, 0.2688], ["Li", "16o", 0.2273, 0.344, 0.1345], ["Pb", "2c", 0.5, 0.5, 0], ["Pb", "4i", 0, 0, 0.228], ["O", "4f", 0.2048, 0.5, 0], ["O", "8l", 0, 0.187, 0.3728], ["O", "8l", 0, 0.2184, 0.1289], ["O", "8m", 0.2915, 0, 0.2497]], "relaxed_in": "r²SCAN", "starting_structure": "a calculated one from the Materials Project"}, "ground_state": {"method": "r²SCAN", "program": "our DFT code", "energy_above_hull_meV_per_atom": 0, "magnetic_order": "none"}, "notes_on_the_results": {"notes": ["Aligned by the mean electrostatic potential, HSE06's valence-band top lies 0.65 eV below r²SCAN's, and its conduction-band bottom 0.22 eV above r²SCAN's, whose gap is 2.55 eV with the supercell's settings. These values leave out spin–orbit coupling, which widens the ground state's gap by 0.02 eV. Unless it is said below, a deep level stays put while those edges move, so its depth changes by that edge's shift.", "It isn't known whether the defect can turn negative.", "At a charge of +1, it has 1 O at 0.98 Å. At a charge of 0 the defect has the localised electron. 28% of its orbital is on one Pb, with 56% in all on five O nearby. The Pb's 6 bonds to O, of 2.09 to 2.39 Å, lengthen by between 0.04 and 0.27 Å.", "At a charge of −1 it or the atoms near it can rearrange, but the best such structure that was found misses being stable by 0.21 eV where it comes nearest: it has 1 O at 0.98 Å.", "From H₂ gas at 1000 K and 1 bar, whatever else that would form, H⁺ costs −1.86 eV with the Fermi level at the valence-band top.", "The following capture's numbers are only for information, and aren't settled, since the energy of one of its two charges isn't. At a charge of 0 the defect can capture a hole from the valence-band top, which frees 2.24 eV. The atoms then move, by 2.3 amu^½ Å in mass-weighted distance, and give 1.18 eV to phonons, so the emission peaks at 1.06 eV. Of that relaxation, 0.32 eV is the correction for the cell's size, mostly for the ions' polarisation beyond it. The motion and its forces are only those within the cell. By the forces that set off that motion, the phonons' mean energy is 61 meV, and so the Huang–Rhys factor is 19. That makes the band 0.63 eV wide at half its height in the cold, and 0.69 eV at 300 K. The two states' parabolas cross 0.24 eV up, which is the classical barrier to capture without light. Any error in HSE06's gap passes into these energies.", "At a charge of 0 the electron is loosely trapped. In our tests such ones came out up to 1.1 eV deeper than in HSE06, so that charge's energy and levels aren't settled.", "These numbers aren't settled, and are only for information. With the Fermi level at the valence-band top, the formation energy came out at 0.96 eV at a charge of 0. A localised carrier's energy is from an orbital of the distorted cell without it, and moves with its band edge from r²SCAN to HSE06. Counted from the valence-band top, the runs put the level (+1/0) at 2.24 eV.", "H₂ and O₂ are taken as no richer than at 1000 K and 1 bar, and all else is at 0 K. Steam and hydrogen's other gaseous compounds are counted only as solids at 0 K, so in a crystal that hydrogen reduces easily the true formation energy is higher. With the Fermi level less than 1.28 eV above the valence-band top its energy is below zero, so it would form until it had pushed the Fermi level back."], "on_the_method": {"known_error": "This sort of defect wasn't checked systematically, but donors' levels deeper than 0.1 eV were 0.4 eV from measured ones on average, and anion vacancies' 0.6 eV; formation energies were 0.5 eV off for Schottky and Frenkel pairs, nearly all in halides, and a like calculation of neutral oxygen vacancies was 0.8 eV off."}}, "run_times": {"this_property": ["Our DFT code, r²SCAN single point (33 atoms, 32 k-points): 19 s on 4 vCPUs (AMD EPYC).", "Our DFT code, HSE06 single point with band energies (33 atoms, 32 k-points, bands at 2 k-points): 2.3 min on 16 vCPUs (AMD EPYC).", "Our DFT code, r²SCAN single point with band energies (33 atoms, 4×4×4 k-mesh, bands at 4 k-points): 7 s on 16 vCPUs (AMD EPYC).", "Our DFT code, r²SCAN DFPT Γ-point phonons, permittivity and Born charges with their ground state (33 atoms, 48 k-points, further k-points of its own for the field's response): 89 s on 16 vCPUs (AMD EPYC).", "pydefect, finite-size charge corrections, 15 runs: 2 to 4 s each on 4 vCPUs (AMD EPYC), summing to 43 s.", "Its runs, timed or not, include those on the perfect crystal, and any on an element, but not those behind its hull of competing phases."]}}